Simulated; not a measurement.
{"formula": "Zr3RhPt2ZnAl2", "space_group": "Amm2", "property": "Bader charges", "method": {"name": "r²SCAN, with Bader's analysis of the density", "program": "our DFT code", "known_error": "In our tests on over 100 crystals, our DFT code's and VASP's mean charges of an element differed by 0.01 e in the median, and by about 0.3 e at most, in perchlorates, where our DFT code's match a calculation with all the electrons."}, "notes": ["A Bader charge is not an oxidation state: in a salt it's usually smaller, and in an alloy it also counts how the atoms share the space.", "Our own script averages the atoms' charges, and gives any maximum of the density on a bond between two like atoms of a non-metal or metalloid to those atoms.", "Electrons between the atoms, as in an electride, count as an atom's unless the density has a maximum there.", "The values leave out spin–orbit coupling."], "values": {"mean_charges_e": {"Zr": 1.72, "Rh": -2.76, "Pt": -2.65, "Zn": -0.12, "Al": 1.52}, "mean_basin_volumes_Å3": {"Zr": 13.8, "Rh": 27.1, "Pt": 28.0, "Zn": 15.1, "Al": 8.7}}, "structure": {"cell": {"a": 3.589, "b": 12.202, "c": 7.172}, "sites": [["Zr", "2a", 0, 0, 0], ["Zr", "4d", 0, 0.1977, 0.3887], ["Rh", "2a", 0, 0, 0.5975], ["Pt", "4e", 0.5, 0.17, 0.0868], ["Zn", "2b", 0.5, 0, 0.3295], ["Al", "4e", 0.5, 0.1252, 0.7205]], "relaxed_in": "r²SCAN", "starting_structure": "a calculated one from the Open Quantum Materials Database"}, "ground_state": {"method": "r²SCAN", "program": "our DFT code", "energy_above_hull_meV_per_atom": 15, "magnetic_order": "none"}, "run_times": {"this_property": ["Our DFT code, r²SCAN single point with Bader charges (9 atoms, 540 k-points): 39 s on 4 vCPUs (AMD EPYC)."]}}